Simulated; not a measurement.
{"formula": "MnPd3Sb", "space_group": "P4/mmm", "property": "electric field gradients and quadrupole couplings", "method": {"name": "r²SCAN", "program": "our DFT code", "known_error": "In our tests on 74 crystals, none a known magnet or with a U, 83 quadrupole couplings lay typically 10% from the measured ones, but small ones can be far off, and in four salts with nearly degenerate d orbitals Fe's Mössbauer splittings were mostly 1.6 to 3 times too large."}, "notes": ["The gradients are for atoms at rest. Vzz is the tensor's principal value of largest size. A coupling is the size of eQVzz/h, for the isotope's tabulated quadrupole moment Q (Stone, IAEA, INDC(NDS)-0833, 2021). A site's number counts its element's sites in the structure's order.", "Spin–orbit coupling is left out, which can move the gradients at and beside Sb. In our tests it moved some heavy elements' by next to nothing, and Bi's in Bi₂Se₃ by over half.", "The gradients are those of the magnetic state, whose order, uneven filling of the orbitals or slight distortion can give a site a gradient or an asymmetry that the structure's symmetry forbids. Where it makes a site's atoms differ, the largest is given. An NQR line leaves out the hyperfine field of that order, which would split it.", "The remaining notes are on the crystal's structure and ground state.", "r²SCAN can give a metal moments that are too large, or that the real one lacks, and can choose the wrong order."], "caution": "Some of these results are doubtful; see the notes after them.", "structure": {"cell": {"a": 5.732, "c": 7.595}, "sites": [["Mn", "1a", 0, 0, 0], ["Mn", "2e", 0, 0.5, 0.5], ["Pd", "1b", 0, 0, 0.5], ["Pd", "8r", 0.2485, 0.2485, 0.2468], ["Sb", "1d", 0.5, 0.5, 0.5], ["Sb", "2f", 0, 0.5, 0]], "relaxed_in": "r²SCAN", "starting_structure": "a calculated one from the Alexandria database"}, "values": {"sites": {"Mn1": {"Vzz_1e21_V_per_m2": -2.97, "asymmetry": 0.0, "isotope": "55Mn", "quadrupole_coupling_size_MHz": 23.7, "highest_NQR_line_MHz": 7.1}, "Mn2": {"Vzz_1e21_V_per_m2": 1.5, "asymmetry": 0.45, "isotope": "55Mn", "quadrupole_coupling_size_MHz": 12.0, "highest_NQR_line_MHz": 3.46}, "Pd1": {"Vzz_1e21_V_per_m2": -3.65, "asymmetry": 0.0, "isotope": "105Pd", "quadrupole_coupling_size_MHz": 58.2, "highest_NQR_line_MHz": 17.5}, "Pd2": {"Vzz_1e21_V_per_m2": -4.08, "asymmetry": 0.62, "isotope": "105Pd", "quadrupole_coupling_size_MHz": 65.1, "highest_NQR_line_MHz": 18.3}, "Sb1": {"Vzz_1e21_V_per_m2": -0.74, "asymmetry": 0.0, "Vzz_axis": "along c", "isotope": "121Sb", "quadrupole_coupling_size_MHz": 9.66, "highest_NQR_line_MHz": 2.9}, "Sb2": {"Vzz_1e21_V_per_m2": 6.11, "asymmetry": 0.43, "Vzz_axis": "at right angles to c", "isotope": "121Sb", "quadrupole_coupling_size_MHz": 80.2, "highest_NQR_line_MHz": 23.2}}}, "ground_state": {"method": "r²SCAN", "program": "our DFT code", "energy_above_hull_meV_per_atom": 88, "magnetic_order": "ferromagnetic"}, "notes_on_the_results": {"notes": ["At Sb1, a coarser mesh of k-points changes the gradient by 16%.", "At Sb2, a coarser mesh of k-points changes the gradient by 6%.", "By Löwdin's projections, Sb1's p orbital along the axis of Vzz holds 1.25 electrons, and the two across it 1.23 each on average; Sb2's p orbital along the axis of Vzz holds 1.11 electrons, and the two across it 1.19 each on average. These counts move charge from anions to cations, so they compare only between sites with like neighbours, and to about 0.03 electron. In our tests an imbalance of under 0.2 electron followed the gradient poorly.", "The gradient at Pd1 and Pd2 is what is left of large parts that cancel. In our repeats of gradients over 0.3 × 10²¹ V/m² that passed our other checks, our DFT code's and VASP's sizes differed by over a quarter at 3 of 36 sites of Pd and 12 of 55 of Pt.", "At Mn1, Mn2, Pd1 and Pd2, a coarser mesh of k-points may change the gradient by up to a quarter, or by 0.04 × 10²¹ V/m² where it is small."]}, "run_times": {"this_property": ["Our DFT code, r²SCAN single point with electric field gradients, 2 runs (15 atoms, spin-polarised): 68 s (360 k-points) and 2.4 min (768 k-points) on 16 vCPUs (Intel Xeon).", "Our DFT code, r²SCAN single point (15 atoms, 392 k-points, spin-polarised): 79 s on 16 vCPUs (Intel Xeon).", "Together these used 77 vCPU-minutes."]}}